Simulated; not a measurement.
{"formula": "CsPdP2O7", "space_group": "C2", "property": "electric field gradients and quadrupole couplings", "method": {"name": "r²SCAN", "program": "dft", "known_error": "In our tests on 74 crystals, none a known magnet or with a U, 83 quadrupole couplings lay typically 10% from the measured ones, but small ones can be far off, and in four salts with nearly degenerate d orbitals Fe's Mössbauer splittings were mostly 1.6 to 3 times too large."}, "notes": ["The gradients are for atoms at rest. Vzz is the tensor's principal value of largest size. A coupling is the size of eQVzz/h, for the isotope's tabulated quadrupole moment Q (Stone, IAEA, INDC(NDS)-0833, 2021). A site's number counts its element's sites in the structure's order.", "The gradients are those of the magnetic state, whose order, uneven filling of the orbitals or slight distortion can give a site a gradient or an asymmetry that the structure's symmetry forbids. Where it makes a site's atoms differ, the largest is given. An NQR line leaves out the hyperfine field of that order, which would split it.", "The remaining notes are on the crystal's structure and ground state.", "r²SCAN can choose the wrong magnetic order, or give one to a crystal that really has none."], "caution": "Some of these results are doubtful; see the notes after them.", "structure": {"cell": {"a": 7.245, "b": 8.639, "c": 6.285, "beta": 89.95}, "sites": [["Cs", "2a", 0, 0, 0], ["Pd", "2b", 0, 0.6474, 0.5], ["P", "4c", 0.1932, 0.3217, 0.5747], ["O", "2b", 0, 0.2481, 0.5], ["O", "4c", 0.1566, 0.4872, 0.648], ["O", "4c", 0.173, 0.8122, 0.6165], ["O", "4c", 0.2311, 0.7203, 0.2504]], "relaxed_in": "r²SCAN", "starting_structure": "a calculated one from the Open Quantum Materials Database"}, "values": {"sites": {"Cs": {"Vzz_1e21_V_per_m2": -4.27, "asymmetry": 0.38, "isotope": "133Cs", "quadrupole_coupling_size_MHz": 0.354, "highest_NQR_line_MHz": 0.075}, "Pd": {"Vzz_1e21_V_per_m2": null}, "P": {"Vzz_1e21_V_per_m2": 5.26, "asymmetry": 0.45}, "O1": {"Vzz_1e21_V_per_m2": 13.1, "asymmetry": 0.34, "Vzz_axis": "at 23° to its shortest bond (to P)", "isotope": "17O", "quadrupole_coupling_size_MHz": 8.12, "highest_NQR_line_MHz": 2.38}, "O2": {"Vzz_1e21_V_per_m2": 10.4, "asymmetry": 0.74, "Vzz_axis": "at 27° to its shortest bond (to P)", "isotope": "17O", "quadrupole_coupling_size_MHz": 6.46, "highest_NQR_line_MHz": 1.78}, "O3": {"Vzz_1e21_V_per_m2": -10.8, "asymmetry": 0.7, "Vzz_axis": "at 88° to its shortest bond (to P)", "isotope": "17O", "quadrupole_coupling_size_MHz": 6.71, "highest_NQR_line_MHz": 1.87}, "O4": {"Vzz_1e21_V_per_m2": -6.59, "asymmetry": 0.94, "Vzz_axis": "at 90° to its shortest bond (to P)", "isotope": "17O", "quadrupole_coupling_size_MHz": 4.08, "highest_NQR_line_MHz": 1.09}}}, "ground_state": {"method": "r²SCAN", "program": "dft", "energy_above_hull_meV_per_atom": 28, "magnetic_order": "antiferromagnetic"}, "notes_on_the_results": {"notes": ["In 10²¹ V/m², Vzz comes out as −6.09 (asymmetry 0.20) at Pd. That isn't given as a value, since it's what is left of large parts that cancel, on which our codes have disagreed.", "By Löwdin's projections, O1's p orbital along the axis of Vzz holds 1.48 electrons, and the two across it 1.80 each on average; O2's p orbital along the axis of Vzz holds 1.51 electrons, and the two across it 1.76 each on average; O3's p orbital along the axis of Vzz holds 1.83 electrons, and the two across it 1.57 each on average. These counts move charge from anions to cations, so they compare only between sites with like neighbours, and to about 0.03 electron. In our tests such counts followed large changes of a gradient, but not always those of about 10%.", "Where the asymmetry is near 1, Vzz's sign and axis say little.", "The remaining notes are on the crystal's structure and ground state.", "Without a U, the gap in r²SCAN of a compound with moments on an open d shell can be several times too narrow."]}, "run_times": {"this_property": ["r²SCAN single point with electric field gradients (22 atoms, 96 k-points, spin-polarised): 30 s on 16 vCPUs (Intel Xeon).", "r²SCAN single point (22 atoms, 96 k-points, spin-polarised): 59 s on 16 vCPUs (Intel Xeon).", "Together these used 24 vCPU-minutes."]}}